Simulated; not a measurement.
{"formula": "C2H10Cr2N2O7", "space_group": "C2/c", "property": "refractive index and optical absorption", "method": {"name": "r²SCAN+U+rVV10 by independent particles, moved to HSE06's gap, without excitons, local fields, phonons or spin–orbit coupling", "program": "dft", "known_error": "In our tests on three crystals of molecules or rare-gas atoms the refractive index was 6 to 9% too high, partly because their relaxed cells are denser than the measured ones."}, "notes": ["The onsets rest on HSE06's gap, which is too narrow in such crystals, and leave out excitons, which lower a real edge and so take back much of that error, or reverse it. In our two tests, that gap lay 0.3 and 0.4 eV above the measured edge of absorption.", "Coordinates of k are in the reciprocal axes of the conventional cell.", "The remaining notes are on the crystal's structure and ground state.", "In our tests on oxides, the gap in r²SCAN with a U missed measured ones by 0.5 eV on average, and was about as often too wide as too narrow."], "structure": {"cell": {"a": 13.361, "b": 7.654, "c": 8.427, "beta": 109.1}, "sites": [["N", "8f", 0.1468, 0.0825, 0.2857], ["H", "8f", 0.0493, 0.0355, 0.9029], ["H", "8f", 0.0484, 0.1976, 0.4055], ["H", "8f", 0.1565, 0.0358, 0.7334], ["H", "8f", 0.1482, 0.1823, 0.2042], ["H", "8f", 0.2108, 0.0971, 0.3948], ["Cr", "8f", 0.1219, 0.4134, 0.8435], ["C", "8f", 0.0478, 0.0823, 0.3292], ["O", "4e", 0, 0.4793, 0.25], ["O", "8f", 0.1192, 0.3104, 0.0082], ["O", "8f", 0.139, 0.2777, 0.7091], ["O", "8f", 0.2139, 0.4404, 0.3923]], "relaxed_in": "r²SCAN+U+rVV10 (U = 1 eV on Cr)", "starting_structure": "a measured one from the Crystallography Open Database"}, "values": {"refractive_index_at_long_wavelengths": 1.92, "electronic_permittivity": 3.68, "refractive_index_at_589_nm": 1.98, "refractive_index_at_589_nm_by_polarisation": {"perpendicular to the bc plane": 1.93, "along b": 1.98, "along c": 2.03}, "birefringence_at_long_wavelengths": 0.095, "birefringence_at_589_nm": 0.104, "abbe_number": 20, "onset_of_direct_absorption_at_1_per_μm_eV": 4.29, "onset_above_band_gap_eV": 0.05, "onset_of_direct_absorption_at_10_per_μm_eV": 4.36, "direct_absorption_at_589_nm_per_μm": 0, "efficiency_of_an_ideal_solar_cell_0.5_μm_thick_by_direct_absorption_percent": 0.0}, "ground_state": {"method": "r²SCAN+U+rVV10", "program": "dft", "energy_above_hull_meV_per_atom": 317, "magnetic_order": "none"}, "notes_on_the_results": {"notes": ["Every transition is moved up by 1.21 eV, which makes the least direct gap 4.28 eV, as in HSE06. The band gap in HSE06 is 4.24 eV, and without phonons nothing is absorbed between the two.", "The transition across r²SCAN+U+rVV10's least direct gap, at a point near k = (0.22, 0, 0.12), is weak: its Kane energy 2|p|²/m is 0.05 eV, as a mean over polarisations. The first transition at that point whose mean Kane energy is 1 eV or more lies 2.63 eV higher. But absorption is strong just above that gap, so the transition across the least direct gap doesn't describe the edge.", "The polarisations' onsets lie close together: their spread, from where one reaches 1 per μm to where all do, is 0.03 eV.", "Up to 11 eV, the mean ε₂, smoothed by 0.1 eV, has 5 peaks, of which the lowest in energy and the most prominent are 5.7 at 5.0 eV, 3.1 at 6.0 eV, 4.4 at 7.1 eV and 4.3 at 8.3 eV.", "The remaining notes are on the crystal's structure and ground state.", "Its volume ends 6% smaller than in the measured structure from which it began. The calculation leaves out thermal and zero-point expansion."]}, "run_times": {"this_property": ["HSE06 single point with band energies (46 atoms, 18 k-points, bands at 6 k-points): 22 s on 16 vCPUs (AMD EPYC).", "r²SCAN+U+rVV10 single point with independent-particle optics (46 atoms, 100 k-points, 222 bands, k·p interpolation between the k-points): 54 s on 16 vCPUs (AMD EPYC).", "r²SCAN+U+rVV10 single point with independent-particle optics (46 atoms, 100 k-points, 1 k-point for the optics, 83 empty bands): 31 s on 16 vCPUs (AMD EPYC).", "Together these used 29 vCPU-minutes."]}}